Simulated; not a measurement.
{"formula": "MnAlF5", "space_group": "Immm", "property": "effective masses", "method": {"name": "r²SCAN+U without spin–orbit coupling or phonons, as the bare bands' conductivity masses, averaged over each edge's carriers at 300 K", "program": "The DFT code and BoltzTraP2 26.3.1"}, "notes": ["A carrier's mass is the harmonic mean over directions.", "The distance to the next band is the least at one k-point, among the states within 0.1 eV of the edge.", "The masses are averaged over magnetic domains.", "The moments are held in their order, which a real crystal may have lost at 300 K. Another order, even of nearly the same energy, can halve or double a heavy mass.", "These masses can depend strongly on the U, and with the same U two codes differed by a quarter in one of our tests. Real carriers in such a crystal may hop as small polarons, which are left out.", "The remaining notes are on the crystal's structure and ground state.", "In our tests on five chlorides and bromides, the gap in r²SCAN with a U was up to 1.5 eV too narrow. We have tested no fluoride, whose gap may be several eV too narrow.", "r²SCAN+U can choose the wrong magnetic order, or give one to a crystal that really has none."], "caution": "Some of these results are doubtful; see the notes after them.", "structure": {"cell": {"a": 3.593, "b": 6.26, "c": 7.597}, "sites": [["Mn", "2a", 0, 0, 0], ["Al", "2c", 0.5, 0.5, 0], ["F", "2d", 0.5, 0, 0.5], ["F", "4h", 0, 0.2909, 0.5], ["F", "4i", 0, 0, 0.266]], "relaxed_in": "r²SCAN+U (U = 1.7 eV on Mn)", "starting_structure": "a calculated one from the Alexandria database"}, "values": {"electron_mass_mₑ": 0.66, "electron_masses_by_direction_mₑ": {"along a": 0.62, "along b": 0.64, "along c": 0.72}, "electron_density_of_states_mass_mₑ": 0.65, "effective_density_of_conduction_states_at_300_K_per_cm3": 1.3e+19, "distance_to_the_next_conduction_band_of_its_spin_eV": 0.84, "hole_mass_mₑ": 21, "hole_masses_by_direction_mₑ": {"along c": 14, "along b": 20, "along a": 46}, "hole_density_of_states_mass_mₑ": 21, "effective_density_of_valence_states_at_300_K_per_cm3": 2.5e+21, "distance_to_the_next_valence_band_of_its_spin_eV": 0.64}, "ground_state": {"method": "r²SCAN+U", "program": "dft", "energy_above_hull_meV_per_atom": 14, "magnetic_order": "antiferromagnetic"}, "notes_on_the_results": {"notes": ["The magnetic cell is twice as large as the crystal's primitive cell. That folds the bands, so the next band can be the same one, brought from another wavevector."], "on_the_method": {"known_error": "We have no test on magnets or on bands as narrow as its holes', whose masses depend strongly on the functional and the U, and whose real carriers often hop as small polarons."}}, "run_times": {"this_property": ["r²SCAN+U single point with band energies, 6 runs (14 atoms, 288 k-points, spin-polarised): from 11 s (bands at 1 k-point) to 28 s (bands at 320 k-points) on 16 vCPUs (AMD EPYC), summing to 2.0 min.", "BoltzTraP2, band interpolation and Boltzmann transport (14 atoms, 4 bands, 458 irreducible k-points): 6 s on 4 vCPUs (AMD EPYC).", "Together these used 32 vCPU-minutes."]}}